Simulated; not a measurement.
{"formula": "BaNiAu11", "space_group": "C2/m", "property": "orbital make-up of the electronic states", "method": {"name": "r²SCAN, with Löwdin's projections of the states", "program": "our DFT code", "known_error": "In our tests on 61 crystals, our DFT code and VASP agreed within 0.05 eV on a centre and 1 point on a share nine times in ten, but another choice of orbitals often changes a share by 10 to 60% of itself, and typically moves a centre by 0.1 eV, or by 0.3 for an early metal's d and 0.7 for a metal's p."}, "notes": ["Our DFT code projects the states on free atoms' orbitals, made orthogonal by Löwdin's method, and our own script averages over energy, so counts and shares are approximate.", "A shell's centre is the mean energy of the middle 80% of its filled states, over all its element's atoms, and its marks are the means around their 10% and 90% points. Its count includes its share of the bonds, so a formally empty shell has one too.", "Energies are from the Fermi level, and states are counted down to −12 eV, or −17 for Ba 5p. A shell may have gaps between its marks, so its centre is a mean and needn't be a level. Weight in a distant band can pull a mark far out, and the centre too.", "Densities of states are of both spins, and are converged to about 5%, except beside narrow peaks and in dips. Those at the Fermi level are averaged over about 0.1 eV, so beside a steep edge they take in its tail.", "The empty d shell of Ba is projected on for the shares, and not for the counts.", "The d shell of Ba is wide enough to take in part of the neighbours' states, so its weight at the Fermi level can be too high.", "These states are calculated without spin–orbit coupling, which would split Au 5d and Ba 5p."], "caution": "Some of these results are doubtful; see the notes after them.", "values": {"filled_shells": {"Ba 5p": {"electrons_per_atom": 6.0, "centre_eV": -13.34, "lower_mark_eV": -13.4, "upper_mark_eV": -12.4}, "Ni 3d": {"electrons_per_atom": 8.9, "centre_eV": -1.22, "lower_mark_eV": -3.3, "upper_mark_eV": -0.5}, "Au 5d": {"electrons_per_atom": 9.8, "centre_eV": -4.23, "lower_mark_eV": -6.1, "upper_mark_eV": -2.4}}, "states_at_the_fermi_level_per_eV_per_atom": 0.32, "mean_states_per_eV_per_atom_in_ranges_from_the_fermi_level": {"−1.5 to 0 eV": 0.65, "−0.3 to 0 eV": 0.31, "0 to 0.3 eV": 0.31, "0 to 1.5 eV": 0.3}, "shares_at_the_fermi_level_percent": {"Ni 3d": 27, "Au 5d": 20, "Ba 5d": 6, "the rest": 46}, "states_at_the_fermi_level_per_eV_per_atom_of_its_element": {"Ba 5d": 0.27, "Ni 3d": 1.13, "Au 5d": 0.076}}, "structure": {"cell": {"a": 5.642, "b": 13.157, "c": 7.274, "beta": 112.89}, "sites": [["Ba", "2a", 0, 0, 0], ["Ni", "2c", 0, 0, 0.5], ["Au", "2d", 0, 0.5, 0.5], ["Au", "4e", 0.25, 0.25, 0], ["Au", "8j", 0.1202, 0.392, 0.2247], ["Au", "8j", 0.1509, 0.1704, 0.3599]], "relaxed_in": "r²SCAN", "starting_structure": "a calculated one from the Alexandria database"}, "ground_state": {"method": "r²SCAN", "program": "our DFT code", "energy_above_hull_meV_per_atom": 34, "magnetic_order": "antiferromagnetic"}, "notes_on_the_results": {"notes": ["Within 1.5 eV of the Fermi level the density of states, per eV and atom and averaged over about 0.1 eV, is highest (1.00) at −1.20 eV. Within 1.5 eV of the Fermi level it is lowest (0.26) at +0.75 eV.", "The rest of the states lies in shells that aren't named, such as most elements' outer s, or in no orbital, as between the atoms. At the Fermi level it is so large that the named shells are a poor description. Most metals' empty p shells aren't projected on, so their neighbours' counts and shares take in part of that weight.", "The remaining notes are on the crystal's structure and ground state.", "DFT often gives a metal weak moments that the real one lacks, so this one's may not be real."]}, "run_times": {"this_property": ["Our DFT code, r²SCAN single point with density of states, 2 runs (26 atoms, 147 k-points, 845-point k-mesh for the density of states, spin-polarised): 6.6 to 8.4 min each on 16 vCPUs (AMD EPYC).", "Of these, the runs added for the analysis of the shells (methods run: r²SCAN) used 2.3 vCPU-hours.", "Of these, the runs added for the analysis of the Fermi level (methods run: r²SCAN) used 1.8 vCPU-hours.", "A calculation may also rest on runs that weren't added for it."]}}